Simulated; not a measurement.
{"formula": "Ba2Rh2Sn", "space_group": "C2/c", "property": "optical response and colour of a metal", "method": {"name": "r²SCAN", "program": "dft", "known_error": "In our tests on 21 metals, its reflectance near 633 nm missed the measured one by 4 percentage points in the median, but by 19 to 28 in copper, TiN and AuAl₂, and in an earlier test by 38 in VN."}, "notes": ["The spectrum is that of independent particles, without local fields or spin–orbit coupling. The free electrons' damping isn't calculated, but taken as 0.1 eV. The transitions between bands are smeared by 0.1 eV, and their lifetimes, which would smooth peaks and dips, are left out.", "A reflectance is a flat surface's at normal incidence, and the colour is that of its mirror reflection in daylight. They and ε are means over polarisations. The film is free-standing and has that mean ε, and the sunlight is AM1.5G. The sphere is far smaller than the wavelength, and a value for a range is a mean over photon energy. The dip is the lowest clear local minimum from 390 to 750 nm, and its place is only rough.", "The lowest plasmon is taken as the first energy at which ε₁ rises through zero with an ε₂ under 2, or under 5 if that zero is sharp. The strongest peak of energy loss can lie far higher. Over 8 eV ε₁ often grazes zero, so the plasmon can be many eV wide, and another zero could have counted. Its energy hasn't been tested against measurement."], "structure": {"cell": {"a": 10.45, "b": 6.409, "c": 8.149, "beta": 102.12}, "sites": [["Ba", "8f", 0.1451, 0.1336, 0.1435], ["Rh", "8f", 0.1394, 0.3593, 0.5013], ["Sn", "4e", 0, 0.6017, 0.25]], "relaxed_in": "r²SCAN", "starting_structure": "a calculated one from the Open Quantum Materials Database"}, "values": {"unscreened_plasma_energy_of_free_electrons_eV": 2.48, "least_unscreened_plasma_energy_over_polarisations_eV": 1.88, "polarisation_of_plasmon_and_onset": "in the direction in which the crystal conducts best", "lowest_plasmon_eV": 10.56, "interband_onset_eV": null, "reflectance_percent": {"450 nm": 46, "550 nm": 50, "633 nm": 53, "650 nm": 53}, "permittivity_at_633_nm": {"ε1": -0.03, "ε2": 19}, "dip_in_reflectance": {"wavelength_nm": 430, "reflectance_percent": 45}, "interband_ε2": {"0.5 eV": 26, "0.75 eV": 23, "1 eV": 26, "1.25 eV": 24, "1.5 eV": 23, "2 eV": 18, "3 eV": 13, "5 eV": 4.2}, "plasmonic_quality_−ε1/ε2_at_633_nm": 0.0, "colour_CIELAB": {"L*": 76, "a*": 1, "b*": 5, "C*": 5}, "sunlight_absorbed_by_an_opaque_piece_percent": 48, "daylight_through_a_10_nm_film_percent": 29, "width_of_hyperbolic_range_eV": 0.0, "absorption_of_a_small_sphere_in_water_um2_per_um3": {"400 to 700 nm": 17, "700 to 1350 nm": 4.9}, "mean_interband_ε2_from_800_to_2500_nm": 24}, "ground_state": {"method": "r²SCAN", "program": "dft", "energy_above_hull_meV_per_atom": 0, "magnetic_order": "none"}, "notes_on_the_results": {"notes": ["The free electrons' plasma energy is 2.48 eV (3.3 at 28° from a, 2.1 along b and 1.9 at 40° from c). The plasmon is given for light polarised in the direction in which the crystal conducts best. That polarisation's ε₁ first rises through zero at 0.70 eV, but with an ε₂ of 34 that is too damped to count as a plasmon. The lowest zero that is sharp, or has little loss, is the plasmon at 10.56 eV.", "For light polarised in the direction in which the crystal conducts best, the ε₂ of the transitions between bands is already over 1 at 0.3 eV, the lowest energy that is looked at, so no onset is given. A clear window, in which it stays under 1 just above the plasmon, is looked for only where the plasmon lies under 5 eV.", "At 633 nm, by axis, ε is −6.1 + 19i at 18° from c, 1.8 + 22i at 30° from a and 4.2 + 15i along b. Depending on the polarisation, the reflectance runs from 45 to 58%, a contrast of 13 points.", "The absorption of a small sphere of it in water has no strong, clear peak between 0.5 and 5 eV, but rises to 104 μm² per μm³ by 5 eV. The sphere's plasmon needs ε₁ near −3.5 and a small ε₂.", "From 1.07 eV to 3.15 eV, ε₁ is negative for one polarisation and positive for another, and that is the widest of several such stretches. But to count as hyperbolic it has to be larger in size than ε₂ in both, and no such range is 0.05 eV wide. Within that stretch it comes nearest at 2.36 eV, where ε is −5.0 + 13i at 21° from c and 4.3 + 13i along b."]}, "run_times": {"this_property": ["r²SCAN single point with independent-particle optics (10 atoms, 245 k-points, 183 bands, k·p interpolation between the k-points): 74 s on 16 vCPUs (AMD EPYC)."]}}